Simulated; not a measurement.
{"series": "cyclo[CH(O)CHCHCHCHCH]* → cyclo[CCHCH(O)CHCHCH]* + H*, on the clean faces of conductors", "what_changes": "the face", "about": "These values are gathered from the members' own records, and the series may have further members that aren't given here. A pair of members is compared in the methods that have both. The methods disagree on it if two put it in opposite orders, each by more than any stated margin, and it's otherwise too close to tell if one is within that margin. Signs are counted likewise. A percentage is null where the mean size is within the margin. Agreement between methods doesn't show that they're right.", "quantities": [{"quantity": "the reaction's energy, in eV", "methods_and_checks": ["Plane-wave PAW DFT. rev-vdW-DF2 made the structures and vibrations, from starts that learned potentials proposed, and r²SCAN+rVV10, optB88-vdW and RPBE are single points on those structures. optB88-vdW is close kin to rev-vdW-DF2, so their agreement shows little, and RPBE has no dispersion, so it binds large fragments too weakly. A star marks what is adsorbed. Each fragment is alone in its cell on a clean face, where a film that grows is crowded and rough. Energies are electronic, with no zero-point energy unless they say so. Against 9 binding energies of H, O and small molecules on Ru, Rh and Ir, derived from measurements, the mean absolute error was 0.33 eV (29% of the mean size) in rev-vdW-DF2, 0.49 (43%) in r²SCAN+rVV10, 0.33 (29%) in optB88-vdW and 0.29 (25%) in RPBE. In rev-vdW-DF2, all of them were too strong. RPBE's error is mostly that of NH₃ and two alkanes, which it binds too weakly or not at all. In rev-vdW-DF2, 7 differences between them of over 0.2 eV (0.61 on average) were 25% off, and 100% had the right sign. So rev-vdW-DF2 missed our pass mark (0.2 eV and 25%, with differences under 50% off and 85% right in sign). Trends between faces are barely tested. No measured case had a halogen, a precursor or a large ligand, or was on Mo or a compound."], "members": [{"member": "Ir(111)", "rev-vdW-DF2": 0.54, "r²SCAN+rVV10": 0.5, "optB88-vdW": 0.6, "RPBE": 0.6}, {"member": "Ir(211)", "rev-vdW-DF2": 0.23, "r²SCAN+rVV10": 0.22, "optB88-vdW": 0.3, "RPBE": 0.37}, {"member": "Mo(321)", "rev-vdW-DF2": -0.06, "r²SCAN+rVV10": -0.12, "optB88-vdW": 0.01, "RPBE": 0.16}, {"member": "Rh(211)", "rev-vdW-DF2": 0.33, "r²SCAN+rVV10": 0.17, "optB88-vdW": 0.47, "RPBE": 0.64}, {"member": "Ru(0001)", "rev-vdW-DF2": 0.31, "r²SCAN+rVV10": 0.29, "optB88-vdW": 0.39, "RPBE": 0.39}, {"member": "Ru(10-15)", "rev-vdW-DF2": 0.03, "r²SCAN+rVV10": -0.06, "optB88-vdW": 0.08, "RPBE": 0.28}, {"member": "W(110)", "rev-vdW-DF2": -0.52, "r²SCAN+rVV10": -0.65, "optB88-vdW": -0.44, "RPBE": -0.48}], "agreement": {"margin": 0.05, "all methods but RPBE": {"on_each_member's_sign": {"agree": 5, "disagree": 1, "too_close_to_tell": 1}, "on_each_pair's_order": {"agree": 19, "disagree": 1, "too_close_to_tell": 1}}, "all methods": {"on_each_member's_sign": {"agree": 5, "disagree": 2}, "on_each_pair's_order": {"agree": 17, "disagree": 1, "too_close_to_tell": 3}}, "r²SCAN+rVV10 against rev-vdW-DF2": {"on_each_member's_sign": {"agree": 6, "disagree": 0, "too_close_to_tell": 1}, "on_each_pair's_order": {"agree": 19, "disagree": 0, "too_close_to_tell": 2}, "mean_difference": -0.0729, "mean_absolute_difference_as_percent_of_the_mean_size": 25.2, "mean_absolute_difference_in_changes_between_members_as_percent_of_their_mean_size": 17.0}, "optB88-vdW against rev-vdW-DF2": {"on_each_member's_sign": {"agree": 5, "disagree": 0, "too_close_to_tell": 2}, "on_each_pair's_order": {"agree": 20, "disagree": 0, "too_close_to_tell": 1}, "mean_difference": 0.0786, "mean_absolute_difference_as_percent_of_the_mean_size": 27.2, "mean_absolute_difference_in_changes_between_members_as_percent_of_their_mean_size": 7.5}, "RPBE against rev-vdW-DF2": {"on_each_member's_sign": {"agree": 5, "disagree": 1, "too_close_to_tell": 1}, "on_each_pair's_order": {"agree": 18, "disagree": 0, "too_close_to_tell": 3}, "mean_difference": 0.157, "mean_absolute_difference_as_percent_of_the_mean_size": 54.5, "mean_absolute_difference_in_changes_between_members_as_percent_of_their_mean_size": 31.4}}}, {"quantity": "the barrier, as the rise from the reactants to the highest of them, the top and the products, in eV", "methods_and_checks": ["Plane-wave PAW DFT. rev-vdW-DF2 made the structures and vibrations, from starts that learned potentials proposed, and r²SCAN+rVV10, optB88-vdW and RPBE are single points on those structures. optB88-vdW is close kin to rev-vdW-DF2, so their agreement shows little, and RPBE has no dispersion, so it binds large fragments too weakly. A star marks what is adsorbed. Each fragment is alone in its cell on a clean face, where a film that grows is crowded and rough. Energies are electronic, with no zero-point energy unless they say so. Against 15 barriers of small molecules on Ru, Rh, Ir and NiAl, derived from measurements (three are those of functionals that match molecular beams, one of them RPBE), the mean absolute error was 0.41 eV (46% of the mean size) in rev-vdW-DF2, 0.50 (55%) in r²SCAN+rVV10, 0.35 (39%) in optB88-vdW and 0.16 (18%) in RPBE. On average rev-vdW-DF2 put the 7 from the gas 0.56 eV (77%) too low, the 5 splittings on the surface 0.29 eV (31%) too low and the 3 recombinations 0.28 eV (22%) too high. In rev-vdW-DF2, 29 differences between them of over 0.2 eV (0.87 on average) were 58% off, and 86% had the right sign. So rev-vdW-DF2 missed our pass mark (0.2 eV and 25%, with differences under 50% off and 85% right in sign). RPBE met it. Trends between faces are barely tested. No measured case had a halogen, a precursor or a large ligand, or was on Mo or a silicide."], "members": [{"member": "Ir(111)", "rev-vdW-DF2": 1.03, "r²SCAN+rVV10": 1.02, "optB88-vdW": 1.11, "RPBE": 1.09}, {"member": "Ir(211)", "rev-vdW-DF2": 0.79, "r²SCAN+rVV10": 0.83, "optB88-vdW": 0.87, "RPBE": 0.93}, {"member": "Mo(321)", "rev-vdW-DF2": 1.12, "r²SCAN+rVV10": 1.21, "optB88-vdW": 1.24, "RPBE": 1.43}, {"member": "Rh(211)", "rev-vdW-DF2": 0.88, "r²SCAN+rVV10": 0.91, "optB88-vdW": 0.94, "RPBE": 0.9}, {"member": "Ru(0001)", "rev-vdW-DF2": 0.85, "r²SCAN+rVV10": 0.87, "optB88-vdW": 0.92, "RPBE": 0.92}, {"member": "Ru(10-15)", "rev-vdW-DF2": 0.71, "r²SCAN+rVV10": 0.62, "optB88-vdW": 0.84, "RPBE": 0.95}, {"member": "W(110)", "rev-vdW-DF2": 0.62, "r²SCAN+rVV10": 0.64, "optB88-vdW": 0.7, "RPBE": 0.68}], "agreement": {"margin": 0.05, "all methods but RPBE": {"on_each_member's_sign": {"agree": 7, "disagree": 0}, "on_each_pair's_order": {"agree": 17, "disagree": 0, "too_close_to_tell": 4}}, "all methods": {"on_each_member's_sign": {"agree": 7, "disagree": 0}, "on_each_pair's_order": {"agree": 14, "disagree": 0, "too_close_to_tell": 7}}, "r²SCAN+rVV10 against rev-vdW-DF2": {"on_each_member's_sign": {"agree": 7, "disagree": 0}, "on_each_pair's_order": {"agree": 18, "disagree": 0, "too_close_to_tell": 3}, "mean_difference": 0.0143, "mean_absolute_difference_as_percent_of_the_mean_size": 5.0, "mean_absolute_difference_in_changes_between_members_as_percent_of_their_mean_size": 29.1}, "optB88-vdW against rev-vdW-DF2": {"on_each_member's_sign": {"agree": 7, "disagree": 0}, "on_each_pair's_order": {"agree": 18, "disagree": 0, "too_close_to_tell": 3}, "mean_difference": 0.0886, "mean_absolute_difference_as_percent_of_the_mean_size": 10.3, "mean_absolute_difference_in_changes_between_members_as_percent_of_their_mean_size": 13.9}, "RPBE against rev-vdW-DF2": {"on_each_member's_sign": {"agree": 7, "disagree": 0}, "on_each_pair's_order": {"agree": 15, "disagree": 0, "too_close_to_tell": 6}, "mean_difference": 0.129, "mean_absolute_difference_as_percent_of_the_mean_size": 15.0, "mean_absolute_difference_in_changes_between_members_as_percent_of_their_mean_size": 58.7}}}]}